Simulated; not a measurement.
{"material": "amorphous Ge₄₇Te₃₆Se₁₇", "family": "selector and phase-change alloys", "design": {"base": "Ge", "second": "Se", "second_percent": 17, "third": "Te", "third_percent": 36, "fourth": null, "fourth_percent": 0}, "nominal_atomic_percent": {"Ge": 47.0, "Se": 17.0, "Te": 36.0}, "method": "One cell of this glass, which learned potentials quenched from the melt and DFT then relaxed. One cell's values scatter about the glass's. The melts were cooled under a load, which was chosen to bring six trial glasses near their measured densities. So fast a quench leaves more disorder than a real glass has, and the composition may really crystallise or unmix. VASP then calculated the cells in r²SCAN+rVV10 at one k-point, without spin. A cell counts as relaxed if no force is over 0.15 eV/Å. A learned potential proposes how the ions follow a strain or a field, and directions in which it slides are pinned. That can leave one cell's modulus a fifth too high. The moduli are Voigt's averages, an upper bound. Neighbours are counted within 0.4 Å of the sum of their covalent radii but not across four-membered rings, and their means are over the atoms. The mean bond length averages each kind of bond's median. The formation energy is from the elements' crystals and molecules, whose runs had their own cutoff and k-meshes, with no correction. The electrons' responses are plain r²SCAN's. The spectrum is of independent electrons on a finer mesh, with the empty bands raised by HSE06's shift. Tauc's line is fitted where α is 100,000 to 400,000 per cm. The index is at 1550 nm, from that spectrum alone. The index leaves out the defects' absorption, below the Tauc gap or under 0.25 eV in r²SCAN. A nearly gapless cell's index can be a fifth from the others'.", "check_against_measurements": {"summary": "Against measurements on chalcogenide films and glasses, this method's mean error, and its root-mean-square error in a change, were: density 3% low and 4% (32 cases, and 1 with no value); Young's modulus 14% low and 20% (32 cases); index 7% high and 11% (18 cases); dielectric constant κ 4% high and 24% (8 cases, and 2 with no value); Tauc gap 22% low and 29% (27 cases). Over amorphous materials of all sorts, they were 1% high and 2% for 50 bond lengths, and 1% high and 13% for 53 coordination numbers. Between like materials the Tauc gap did no better than predicting no change. There were too few cases to judge dielectric constant κ. No formation energy or thermal conductivity was compared.", "properties": {"density": {"bar": "met", "least_change_taken_as_resolved": "10%"}, "Young's modulus": {"bar": "missed, with an error in a change of 20%, against a bar of 13% and 44% for predicting no change", "least_change_taken_as_resolved": "22%"}, "refractive index": {"bar": "missed, with an error in a change of 11%, against a bar of 3.5% and 22% for predicting no change", "least_change_taken_as_resolved": "13%"}, "mean bond length": {"bar": "missed, with an error in a change of 2.7% among films, against a bar of 2% and 22% for predicting no change", "least_change_taken_as_resolved": "4%"}, "mean coordination number": {"bar": "missed, with an error in a change of 13% (15% among films), against a bar of 10% and 69% for predicting no change", "least_change_taken_as_resolved": "17%"}}, "failed": {"Tauc gap, between like materials": "an error in a change of 29%, against a bar of 9% and 24% for predicting no change"}}, "atoms_in_the_cell": {"Ge": 47, "Se": 17, "Te": 36}, "density_g_per_cm3": 5.142, "youngs_modulus_gpa": 25.416, "mean_coordination": 2.96, "mean_bond_length_angstrom": 2.604, "formation_energy_ev_per_atom": 0.002, "refractive_index": 4.122, "tauc_gap_ev": 0.556, "bulk_modulus_gpa": 17.932, "shear_modulus_gpa": 10.056, "hse06_gap_between_levels_at_gamma_ev": 0.849, "failures": ["It gave no response to a field. The electrons didn't reach self-consistency."], "structure_from_the_learned_potential": {"cubic_cell_side_angstrom": 14.35, "positions_angstrom": {"Ge": [[3.37, 12.303, 0.711], [14.029, 8.09, 6.201], [7.224, 4.432, 13.037], [6.022, 4.831, 2.202], [8.357, 9.384, 9.335], [8.045, 4.798, 9.44], [3.009, 2.55, 1.536], [0.42, 7.929, 12.837], [4.118, 3.047, 4.861], [8.748, 8.248, 1.53], [2.788, 9.797, 7.279], [12.969, 7.417, 2.992], [13.262, 13.747, 4.538], [4.595, 10.493, 3.411], [11.06, 5.876, 2.38], [2.184, 3.26, 10.955], [5.166, 5.252, 11.733], [7.794, 1.393, 3.617], [11.612, 10.438, 4.774], [9.913, 12.681, 10.825], [13.339, 10.099, 2.916], [8.214, 12.023, 5.683], [3.143, 12.544, 10.111], [10.871, 0.56, 13.833], [5.55, 10.16, 13.865], [0.937, 2.174, 6.742], [12.217, 7.324, 9.782], [9.913, 13.562, 6.63], [4.031, 8.142, 14.153], [1.612, 6.385, 11.273], [6.133, 8.611, 6.253], [14.093, 12.78, 0.75], [14.228, 10.787, 9.829], [13.66, 1.852, 4.792], [7.761, 12.723, 12.206], [12.571, 0.404, 1.331], [12.981, 4.109, 13.583], [8.075, 4.78, 3.595], [13.816, 13.671, 9.192], [6.349, 10.926, 6.936], [7.681, 8.153, 11.331], [11.129, 2.287, 10.211], [13.511, 1.656, 10.022], [6.456, 2.483, 5.49], [10.003, 0.984, 4.868], [1.269, 9.302, 1.624], [5.37, 2.267, 9.678]], "Se": [[0.404, 12.419, 3.227], [4.556, 4.515, 9.49], [9.305, 10.522, 4.173], [5.872, 11.585, 1.436], [8.835, 6.088, 11.558], [0.257, 6.508, 4.518], [11.185, 13.852, 3.206], [9.227, 6.887, 3.705], [2.749, 3.706, 6.701], [11.68, 8.435, 6.083], [6.431, 8.863, 3.927], [0.843, 10.166, 5.941], [14.146, 3.362, 8.45], [7.627, 4.529, 5.922], [11.623, 2.428, 5.896], [3.481, 8.519, 2.299], [0.856, 12.788, 11.132]], "Te": [[3.1, 0.988, 3.732], [8.153, 10.025, 13.195], [13.641, 2.651, 2.243], [0.106, 2.033, 12.502], [12.825, 9.235, 11.742], [10.64, 6.973, 0.066], [9.55, 0.32, 9.041], [8.59, 13.886, 0.126], [2.423, 9.815, 9.894], [10.654, 10.634, 9.29], [5.75, 2.652, 0.846], [3.87, 7.494, 6.836], [2.398, 0.364, 0.118], [4.046, 11.964, 6.48], [5.115, 7.821, 11.096], [1.438, 14.089, 7.407], [3.798, 1.129, 11.398], [4.608, 12.277, 12.586], [6.538, 11.238, 9.473], [10.564, 3.021, 12.795], [12.038, 10.928, 0.864], [7.598, 2.48, 11.024], [0.213, 6.987, 8.423], [6.58, 13.457, 4.282], [3.905, 5.31, 3.564], [10.583, 4.316, 8.72], [13.415, 5.292, 11.183], [6.581, 6.772, 0.542], [2.925, 4.84, 13.132], [1.895, 10.027, 13.431], [12.26, 12.337, 6.577], [8.252, 7.624, 7.419], [9.953, 3.436, 2.388], [12.095, 13.403, 12.091], [0.301, 6.824, 0.945], [5.861, 0.908, 7.496]]}}, "structure_relaxed_by_dft": {"cubic_cell_side_angstrom": 14.453, "positions_angstrom": {"Ge": [[3.422, 12.302, 0.84], [13.928, 8.443, 6.409], [7.219, 4.425, 13.194], [6.071, 4.871, 2.307], [8.494, 9.261, 9.397], [7.996, 4.651, 9.669], [2.905, 2.447, 1.667], [0.488, 7.972, 13.062], [4.085, 3.124, 4.926], [9.019, 8.144, 1.587], [2.783, 9.949, 7.411], [13.076, 7.754, 3.117], [13.343, 14.092, 4.669], [4.798, 10.307, 3.485], [11.447, 5.765, 2.504], [2.083, 3.446, 10.866], [5.16, 5.238, 11.856], [7.503, 1.222, 3.276], [11.566, 10.856, 4.854], [10.115, 12.489, 10.969], [13.401, 10.427, 3.126], [8.198, 12.439, 5.742], [3.387, 12.357, 10.277], [11.076, 0.371, 13.899], [5.651, 10.217, 13.982], [0.942, 2.259, 6.748], [12.026, 7.512, 10.176], [9.708, 14.363, 6.557], [4.125, 8.142, 14.189], [1.515, 6.294, 11.421], [6.249, 8.76, 6.235], [14.395, 12.809, 0.87], [14.409, 10.644, 9.946], [13.835, 2.082, 4.736], [7.926, 12.59, 12.294], [12.873, 0.392, 1.261], [12.906, 3.983, 13.533], [8.198, 4.863, 3.598], [14.048, 13.519, 9.191], [6.432, 11.112, 6.963], [7.814, 8.089, 11.472], [11.194, 2.02, 10.121], [13.635, 1.442, 9.986], [6.431, 2.46, 5.259], [10.118, 1.713, 4.27], [1.504, 9.569, 1.751], [5.31, 2.334, 9.5]], "Se": [[0.393, 12.622, 3.428], [4.523, 4.625, 9.582], [9.312, 11.021, 4.133], [5.977, 11.508, 1.563], [8.848, 5.935, 11.794], [0.268, 6.949, 4.741], [11.364, 14.23, 3.134], [9.517, 6.849, 3.796], [2.799, 3.74, 6.84], [11.592, 8.825, 6.188], [6.631, 8.647, 3.919], [0.724, 10.5, 6.294], [14.297, 3.303, 8.589], [7.922, 4.271, 5.885], [11.811, 2.887, 5.644], [3.646, 8.466, 2.262], [1.05, 12.775, 11.141]], "Te": [[2.994, 0.992, 3.923], [8.316, 9.953, 13.347], [13.949, 2.699, 2.109], [0.113, 2.003, 12.434], [12.966, 9.36, 12.024], [10.909, 6.858, 0.148], [9.444, 0.081, 9.327], [8.771, 13.815, 0.079], [2.531, 9.69, 10.049], [10.767, 10.606, 9.214], [5.82, 2.508, 1.184], [3.85, 7.751, 6.58], [2.611, 0.322, 0.097], [4.048, 12.149, 6.788], [5.237, 7.827, 11.216], [1.228, 14.157, 7.121], [3.359, 1.072, 10.619], [4.751, 12.475, 12.832], [6.672, 11.099, 9.546], [10.591, 2.707, 12.652], [12.202, 11.12, 0.951], [7.343, 2.384, 11.192], [14.301, 7.298, 8.652], [6.237, 13.534, 4.369], [3.886, 5.363, 3.592], [10.476, 4.111, 8.807], [13.342, 5.345, 11.249], [6.721, 6.743, 0.61], [2.965, 4.812, 13.308], [2.049, 10.066, 13.56], [12.011, 12.853, 6.629], [8.169, 7.499, 7.511], [9.874, 3.441, 2.075], [12.299, 13.308, 12.158], [0.374, 7.065, 1.141], [5.987, 0.894, 7.326]]}}, "run_times": ["melt and quench on a learned NEP in LAMMPS, and an anneal on PET-MAD-S 1.6, 6 runs (100 atoms): 724 to 903 s each on 4 vCPUs (Intel Xeon).", "r²SCAN+rVV10 relaxation in VASP, 6 runs (100 atoms): 601 to 1,890 s each on 16 vCPUs (AMD EPYC, Intel Xeon).", "r²SCAN response to a field in VASP, with no result, 3 runs: 50 to 6,532 s each on 16 vCPUs (AMD EPYC, Intel Xeon).", "r²SCAN+rVV10 elastic constants in VASP, 6 runs (100 atoms): 1,067 to 2,318 s each on 16 vCPUs (AMD EPYC, Intel Xeon).", "HSE06 levels in VASP, 4 runs (100 atoms): 189 to 330 s each on 16 vCPUs (AMD EPYC, Intel Xeon).", "r²SCAN optical spectrum in VASP, 4 runs (100 atoms): 343 to 980 s each on 16 vCPUs (AMD EPYC, Intel Xeon).", "r²SCAN response to a field in VASP (100 atoms): 2,110 s on 16 vCPUs (Intel Xeon).", "r²SCAN+rVV10 force constants in VASP (100 atoms): 682 s on 16 vCPUs (Intel Xeon)."]}